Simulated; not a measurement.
{"formula": "LiBaYCl6", "space_group": "P-31c", "property": "spin–orbit splittings at the band edges", "method": {"name": "r²SCAN with spin–orbit coupling", "program": "dft", "known_error": "In our tests on 11 semiconductors with no atom heavier than tellurium, r²SCAN's split-off energies were typically 5% under the measured ones (in Carrier and Wei, arXiv:cond-mat/0403409), while its gaps are usually too narrow, and its spin splittings have had only one test against measurement (Sakano et al., arXiv:1205.3005)."}, "notes": ["The bands, and so the gap, were made self-consistent with spin–orbit coupling, with no atom moved.", "The crystal has an inversion, which with time reversal keeps every level twofold, so no band's spins are split.", "Coordinates of k are in the reciprocal axes of the conventional cell.", "The remaining notes are on the crystal's structure and ground state.", "The gap of a halide in r²SCAN+rVV10 is typically 25 to 35% too narrow, by our tests."], "structure": {"cell": {"a": 6.715, "c": 13.202}, "sites": [["Li", "2c", "1/3", "2/3", 0.25], ["Ba", "2b", 0, 0, 0], ["Y", "2d", "2/3", "1/3", 0.25], ["Cl", "12i", 0.0076, 0.3725, 0.1368]], "relaxed_in": "r²SCAN+rVV10", "starting_structure": "a calculated one from the Alexandria database"}, "values": {"r²SCAN_gap_without_the_coupling_eV": 5.76, "r²SCAN_gap_with_the_coupling_eV": 5.73, "valence_top_at": "Γ", "conduction_bottom_at": "near k = (0.29, 0.29, 0.17)", "valence_spin_splitting_meV": 0, "valence_spin_splitting_coefficient_α_eV_Å": 0, "conduction_spin_splitting_meV": 0, "conduction_spin_splitting_coefficient_α_eV_Å": 0}, "ground_state": {"method": "r²SCAN+rVV10", "program": "dft", "energy_above_hull_meV_per_atom": 51, "magnetic_order": "none"}, "notes_on_the_results": {"notes": ["Without the coupling, neither edge is a threefold level that lies clear of the other bands, so no split-off energy is given."]}, "run_times": {"this_property": ["r²SCAN single point, 2 runs (18 atoms): 8 s (32 k-points) and 11 s (75 k-points) on 4 vCPUs (AMD EPYC).", "r²SCAN single point with band energies, 3 runs (18 atoms, 32 k-points): from 10 s (bands at 39 k-points) to 11 s (bands at 26 k-points) on 16 vCPUs, summing to 31 s.", "r²SCAN+SOC single point with band energies (18 atoms, 32 k-points, with a search for the band edges over many further k-points): 19 s on 16 vCPUs (Intel Xeon).", "Together these used 15 vCPU-minutes."]}}